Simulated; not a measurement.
{"formula": "LaNiO3", "space_group": "R-3c", "property": "magnetic moments under pressure", "method": {"name": "r²SCAN+U (U = 2.4 eV on Ni), from cells of slightly less and more volume with the shape and atoms relaxed, at 0 K", "program": "dft", "known_error": "In our tests of r²SCAN on three strongly magnetic metals, the net moment's fall with pressure was within 12% of the measured one in two of them, but three times too small in YFe₂, and in 29 crystals whose d ln m/d ln V was 1 or more, another meta-GGA found no magnetic order in half, and typically differed by a factor of two in the rest."}, "notes": ["The remaining notes are on the crystal's structure and ground state.", "r²SCAN+U can choose the wrong magnetic order, or give one to a crystal that really has none."], "caution": "The crystal's structure or ground state is in some doubt; see the notes after the results.", "structure": {"cell": {"a": 5.484, "c": 13.115}, "sites": [["La", "6a", 0, 0, 0.25], ["Ni", "6b", 0, 0, 0], ["O", "18e", 0.446, 0, 0.25]], "relaxed_in": "r²SCAN+U (U = 2.4 eV on Ni)", "starting_structure": "a measured one from the Crystallography Open Database"}, "values": {"log_moment_slope_with_log_volume": 1.41, "hydrostatic_bulk_modulus_GPa": 174}, "measured": ["The measured bulk modulus is about 188 GPa, at room temperature (quoted by Masys and Jonauskas, arXiv:1501.07722, 2015).", "Crystals usually soften as they warm, so a modulus that is measured at room temperature tends to lie below the true one at 0 K.", "Measured: bulk modulus 188 GPa (powder, room-temperature measurement)."], "ground_state": {"method": "r²SCAN+U", "program": "dft", "energy_above_hull_meV_per_atom": 0, "magnetic_order": "ferromagnetic"}, "notes_on_the_results": {"notes": ["With 2% less and more volume (steps of 0.02 in ln V), and the shape and atoms relaxed, in the same magnetic order, the pressure changes by +3.64 and −3.31 GPa, which is a bulk modulus of 174 GPa. Each 1% of volume changes a by 0.35% and c by 0.30%.", "The integral of the spin density's size, which is 0.31 μB per atom, changes by −2.75% when squeezed and by +2.89% when stretched, so d ln m/d ln V is 1.41. The net moment doesn't change.", "The remaining notes are on the crystal's structure and ground state.", "The Ni ions lie on a symmetry axis and, by a rough count from the net moment, may have their d level partly filled, and no run started from a Jahn–Teller distortion that alternates from ion to ion. So r²SCAN+U could have missed a gap that needs such a distortion, or an order of the orbitals or charges.", "The crystal comes out as a metal with its U, which suits insulators: a U favours moments, and an order of charges or orbitals that would open a gap can be missed."]}, "run_times": {"this_property": ["r²SCAN+U relaxation in a fixed cell, 5 runs (10 atoms, 9×9×9 k-mesh, spin-polarised): from 41 s to 69 s (both of those: 2 steps) on 16 vCPUs, summing to 4.8 min."]}}